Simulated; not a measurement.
{"formula": "Ba2Ti11O24", "space_group": "P1", "property": "refractive index and optical absorption", "method": {"name": "r²SCAN by independent particles, moved to HSE06's gap, without excitons, local fields, phonons or spin–orbit coupling", "program": "dft", "known_error": "In our tests on 54 crystals with direct gaps over 1.2 eV, it missed the refractive index measured below the gap by 3% on average, while Abbe numbers were about a quarter too high, and absorption near the edge was often only half the measured."}, "notes": ["The onsets share the error of HSE06's gap. In our tests on 35 oxides of early transition metals to which it gave over 4 eV, HSE06's gap was always wider than the measured one, mostly an edge of absorption, by 1.0 eV on average.", "Coordinates of k are in the reciprocal axes of the conventional cell.", "The remaining notes are on the crystal's structure and ground state.", "In a wide-gap oxide of Ti, V, Nb, Ta, Mo or W, the gap in r²SCAN is typically 0 to 15% below the measured edge of absorption, by our tests."], "structure": {"cell": {"a": 7.144, "b": 7.418, "c": 8.898, "alpha": 77.91, "beta": 77.63, "gamma": 84.85}, "sites": [["Ba", "1a", -0.0036, -0.0166, 0.0109], ["Ba", "1a", 0.0157, 0.0104, 0.4391], ["Ti", "1a", 0.2054, 0.5427, 0.7561], ["Ti", "1a", 0.2117, 0.541, 0.4204], ["Ti", "1a", 0.2197, 0.5194, 0.0925], ["Ti", "1a", 0.5, 0.1664, 0.9462], ["Ti", "1a", 0.4989, 0.1859, 0.6048], ["Ti", "1a", 0.5209, 0.1694, 0.2651], ["Ti", "1a", 0.5349, 0.8195, 0.4817], ["Ti", "1a", 0.5348, 0.8181, 0.8375], ["Ti", "1a", 0.8258, 0.4906, 0.3245], ["Ti", "1a", 0.8278, 0.4848, 0.004], ["Ti", "1a", 0.8415, 0.4577, 0.6691], ["O", "1a", 0.0464, 0.641, 0.931], ["O", "1a", 0.0474, 0.6461, 0.603], ["O", "1a", 0.0544, 0.6497, 0.2641], ["O", "1a", 0.3218, 0.3952, 0.5963], ["O", "1a", 0.3264, 0.395, 0.9247], ["O", "1a", 0.3398, 0.4068, 0.2626], ["O", "1a", 0.3632, 0.0905, 0.1489], ["O", "1a", 0.3655, 0.0658, 0.8159], ["O", "1a", 0.3735, 0.0702, 0.4731], ["O", "1a", 0.3507, 0.7287, 0.0121], ["O", "1a", 0.3564, 0.7392, 0.3896], ["O", "1a", 0.3777, 0.7274, 0.6969], ["O", "1a", 0.6486, 0.2859, 0.7236], ["O", "1a", 0.6595, 0.2865, 0.4011], ["O", "1a", 0.6694, 0.2695, 0.0569], ["O", "1a", 0.6514, 0.9482, 0.6178], ["O", "1a", 0.6678, 0.9567, 0.9271], ["O", "1a", 0.6882, 0.9641, 0.2993], ["O", "1a", 0.7062, 0.6075, 0.8319], ["O", "1a", 0.7131, 0.618, 0.4952], ["O", "1a", 0.7141, 0.6061, 0.1613], ["O", "1a", 0.9808, 0.3551, 0.8253], ["O", "1a", 0.9846, 0.3567, 0.1634], ["O", "1a", 0.9841, 0.3625, 0.4936]], "relaxed_in": "r²SCAN", "starting_structure": "a calculated one from the Materials Project"}, "values": {"refractive_index_at_long_wavelengths": 2.2, "electronic_permittivity": 4.84, "refractive_index_at_589_nm": 2.27, "refractive_index_at_589_nm_by_polarisation": {"at 43° from a": 2.2, "at 42° from b": 2.29, "at 6° from c": 2.34}, "birefringence_at_long_wavelengths": 0.13, "birefringence_at_589_nm": 0.145, "abbe_number": 22, "onset_of_direct_absorption_at_1_per_μm_eV": 4.41, "onset_above_band_gap_eV": 0.05, "onset_of_direct_absorption_at_10_per_μm_eV": 4.69, "direct_absorption_at_589_nm_per_μm": 0, "efficiency_of_an_ideal_solar_cell_0.5_μm_thick_by_direct_absorption_percent": 0.0}, "ground_state": {"method": "r²SCAN", "program": "dft", "energy_above_hull_meV_per_atom": 29, "magnetic_order": "none"}, "notes_on_the_results": {"notes": ["Every transition is moved up by 1.20 eV, which makes the least direct gap 4.37 eV, as in HSE06. That is also its band gap, to within 0.02 eV.", "The transition across r²SCAN's least direct gap, at a point near k = (0.32, 0.03, −0.01), is weak: its Kane energy 2|p|²/m is 0.09 eV, as a mean over polarisations. The first transition at that point whose mean Kane energy is 1 eV or more lies 1.12 eV higher.", "Some polarisation reaches 1 per μm at 4.38 eV, and at 4.53 eV all of them do, a spread of 0.15 eV. The first polarisation lies nearly perpendicular to the bc plane and the last at 28° from c, 82° apart.", "Up to 11 eV, the mean ε₂, smoothed, has peaks of 7.9 at 5.6 eV and 7.3 at 8.9 eV."]}, "run_times": {"this_property": ["HSE06 single point with band energies (37 atoms, 18 k-points, bands at 9 k-points): 2.4 min on 16 vCPUs (AMD EPYC).", "r²SCAN single point with independent-particle optics, 2 runs (37 atoms, 48 k-points): 73 s (1 k-point for the optics, 121 empty bands) and 25 min (166 empty bands) on 16 vCPUs (AMD EPYC).", "Together these used 7.6 vCPU-hours."]}}